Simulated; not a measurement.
{"material": "amorphous SiO₂/largely crystalline HfO₂ with an oxide layer of Pm, at 10.9×10¹⁴ cations/cm²", "family": "thinner and thicker dipole layers between amorphous silica and largely crystalline hafnia", "design": {"dopant": "Pm", "codopant": null, "share": 50, "cations": 12}, "added_cations_1e14_per_cm2": {"Pm": 10.88}, "method": "Learned potentials made this structure. NEP89 quenched the two films, and PET-MAD relaxed them, and then, with every mass set to 25 u, melted the middle of the stack at 5000 K, held it at 3200 K for 4.5 ps, cooled it to 1400 K in 9 ps and then to 100 K, and relaxed it. r²SCAN in our DFT code at 500 eV (PAW, Γ point, dipole correction) then relaxed it for up to 12 steps, towards 0.12 eV/Å. Atoms tagged 0 stayed where the potentials put them, and those tagged 2 moved as one body. The undoped stacks' and crystalline oxides' values were calculated beforehand in our DFT code, with the same PAW files. A threshold shift is the vacuum step of a blank, which is the same stack with a layer of HfO₂, less this stack's. The learned potential is poor for open 4f shells, so it melted La in place of Pm, and only the DFT relaxation tells the two apart. There Pm is trivalent, with its 4f electrons held in the core, so their levels are left out of the gap. The blank's layer has as many cations as this one. What HSE06 adds to the blank is taken from a blank with eight. No cell was tested for whether bonds still join the silica to the hafnia.", "check_against_measurements": "At this dose the method failed its check. With La, Al and Y, mean shifts from the blank were 0.37 V off, where predicting no shift gives 0.29, though the three came out in the measured order. From the stack with no layer, which wasn't the check's zero, they were 0.20 V off. The measured values were interpolated or scaled from other doses, and the other elements and quantities are unchecked at this one. No measured shift was compared for Pm.", "limits": "There is no silicon channel, gate metal or fixed charge, and the layer was put at the interface by hand. The potentials have no explicit long-range electrostatics. PET-MAD's energies favour large dipoles more than r²SCAN's do, so it probably exaggerates differences between layers. The slab's free faces can set its gap. The melt's height is fixed by an assumed volume for each oxide, which the added thickness mostly repeats.", "note": "This is one small glass. Its step scatters from glass to glass by 0.6 to 1.2 V, depending on the layer, so only the mean of many is a prediction. A state's shares are as our DFT code divides it among the atoms, and another division would give other shares.", "caution": "Some of these results are doubtful; see the notes after them.", "zero_of_the_shifts": "The blank only adds HfO₂ to HfO₂, which should shift nothing, yet its vacuum step lies 0.41 ± 0.05 V from that of the stack with no layer, for an unknown cause. So the zero of these shifts is unsure by about that much, and those from the blank were mostly more negative than the measured ones.", "threshold_shift_of_all_cells_V": {"mean": -0.833, "standard_error": 0.078, "cells": 128, "mean_from_the_stack_with_no_layer": -0.423}, "r2SCAN": {"vacuum_step_hafnia_less_silica_eV": -0.009, "slab_gap_eV": 3.775, "highest_filled_state_shares": {"Si": 0.02, "O": 0.95, "Hf": 0.0, "Pm": 0.03}, "lowest_empty_state_shares": {"Si": 0.0, "O": 0.42, "Hf": 0.51, "Pm": 0.07}, "threshold_shift_V": -0.73, "largest_force_left_eV_per_angstrom": 0.32, "dopants": {"Pm": {"effective_coordination_number": 5.51, "oxygen_bond_angstrom": 2.37, "share_of_its_oxygens_on_Si": 0.4, "share_of_its_oxygens_on_Hf": 0.5}}, "Si_O_Si_bridges": 41, "oxygens_on_one_Si": 14, "O_O_bonds": 0}, "structure_from_the_learned_potentials": {"cell_angstrom": [10.5, 10.5, 32.0], "elements": "Si O O Si Si Si Si O O Si Si O Si O O O O O O Si O O Si O O O O Si O Si O Si O O O O O O Si O O O Si O Si O Si Si O Si O Si Si O O Si O O O O O O O Si O Si O O O O O O O O O O Hf O O O O O O Hf Hf O Hf Hf Hf Hf O Hf O O Hf Hf Hf O O O O O O Hf Hf O O O O O O O Hf O O Hf O O O O O Hf O Hf O O O O O O O Hf O Hf O Hf Hf O O O Hf O Hf Hf O O Pm Pm O O O Pm Pm O O O O Pm Pm O Pm Pm O O Pm Pm O O O O Pm Pm O O", "tags": "111001111100101010001101100110101000101010111000011100101001101101110101111211211211111112111211211121221121112122111221211122121221121121112211111111111111111111111111111111", "positions_angstrom": [[1.383, 5.559, 14.016], [4.006, 4.209, 11.032], [0.585, 6.657, 12.996], [3.596, 3.694, 6.706], [5.059, 10.08, 8.526], [8.924, 3.254, 12.01], [4.488, 10.241, 13.689], [10.406, 9.799, 12.506], [8.686, 1.743, 12.489], [1.36, 7.095, 11.582], [6.963, 6.134, 8.294], [6.933, 4.547, 8.584], [0.436, 9.755, 10.996], [4.485, 0.013, 5.316], [4.366, 3.229, 13.576], [4.47, 0.942, 7.83], [3.097, 0.08, 14.494], [0.477, 1.61, 7.973], [4.698, 9.013, 7.379], [1.615, 8.083, 7.165], [4.196, 0.311, 12.191], [10.089, 5.67, 9.458], [4.222, 6.594, 6.659], [8.405, 1.812, 15.886], [7.944, 3.675, 10.794], [10.227, 4.294, 7.316], [6.672, 10.283, 8.693], [4.255, 7.463, 12.491], [4.626, 8.531, 13.694], [5.058, 1.201, 6.313], [8.45, 4.115, 13.285], [3.952, 9.093, 5.915], [10.057, 10.447, 9.829], [4.401, 7.62, 5.379], [2.312, 8.982, 5.956], [0.42, 6.954, 7.093], [1.898, 10.43, 10.997], [8.428, 6.353, 7.591], [4.228, 3.16, 9.767], [5.656, 6.439, 7.402], [2.698, 7.811, 12.158], [4.059, 3.789, 8.254], [3.41, 0.391, 10.796], [3.321, 1.88, 10.178], [7.18, 3.245, 9.468], [4.502, 2.638, 5.862], [7.608, 0.792, 7.794], [0.862, 3.185, 7.79], [8.03, 2.126, 8.665], [6.817, 7.725, 11.088], [0.585, 8.143, 10.669], [0.577, 4.679, 10.28], [9.959, 5.845, 7.832], [2.048, 3.235, 6.69], [7.237, 9.267, 11.171], [10.395, 0.1, 8.227], [7.036, 7.015, 9.641], [1.39, 3.783, 9.217], [3.802, 5.15, 6.058], [4.198, 9.85, 9.844], [4.346, 5.924, 13.06], [8.996, 0.065, 7.365], [10.402, 3.784, 11.454], [3.813, 4.408, 12.635], [0.916, 9.347, 7.966], [9.908, 1.48, 16.339], [5.747, 2.624, 9.88], [5.165, 7.605, 11.216], [6.688, 1.162, 6.478], [1.689, 5.71, 10.87], [2.917, 7.122, 7.574], [7.481, 7.032, 12.389], [0.766, 0.642, 22.192], [1.412, 3.48, 22.055], [9.008, 9.498, 21.689], [6.847, 0.307, 26.684], [4.452, 2.696, 17.704], [2.798, 1.794, 17.047], [8.777, 6.084, 25.044], [6.398, 6.081, 23.854], [0.276, 4.763, 14.833], [10.041, 4.043, 24.302], [7.51, 7.412, 20.116], [9.716, 0.276, 20.262], [2.346, 7.149, 21.504], [1.109, 0.043, 19.393], [3.574, 5.171, 19.354], [7.122, 10.358, 21.978], [10.405, 2.425, 23.041], [5.375, 5.884, 25.553], [6.726, 8.517, 22.751], [5.64, 2.464, 23.817], [5.408, 1.207, 18.718], [3.688, 9.475, 25.512], [9.362, 7.468, 20.744], [10.416, 5.957, 23.777], [7.714, 7.662, 24.338], [3.413, 5.373, 21.474], [8.876, 1.461, 22.0], [5.007, 6.478, 19.387], [6.759, 4.885, 26.528], [3.617, 0.37, 22.468], [0.479, 7.584, 24.808], [5.607, 9.926, 25.493], [2.252, 10.287, 21.152], [6.467, 2.005, 21.863], [7.521, 2.75, 24.594], [3.497, 7.706, 23.057], [5.531, 10.217, 20.826], [9.843, 8.769, 19.333], [2.099, 2.547, 24.428], [1.018, 8.668, 21.914], [2.851, 0.618, 24.256], [6.173, 7.954, 25.664], [7.031, 10.002, 17.322], [7.964, 2.967, 20.764], [7.83, 3.17, 18.744], [6.493, 0.339, 23.876], [4.733, 4.17, 24.53], [0.52, 6.134, 21.704], [3.621, 6.615, 26.056], [2.898, 4.04, 23.36], [9.194, 7.39, 22.863], [1.302, 1.946, 18.584], [8.656, 9.341, 24.955], [10.0, 0.875, 24.399], [7.848, 0.752, 19.806], [9.012, 2.471, 26.633], [8.906, 5.984, 16.782], [1.948, 5.71, 24.021], [4.568, 1.361, 25.08], [0.406, 4.444, 20.521], [0.365, 2.744, 16.811], [8.289, 0.999, 25.514], [6.443, 5.107, 15.078], [10.318, 9.409, 23.621], [8.414, 4.126, 25.729], [6.511, 7.31, 17.156], [1.938, 6.442, 19.419], [4.242, 2.861, 22.375], [2.571, 7.742, 24.811], [1.566, 9.674, 24.56], [4.746, 1.647, 20.725], [7.356, 1.387, 17.777], [9.675, 0.676, 17.756], [3.141, 8.65, 20.338], [8.369, 6.139, 14.287], [5.805, 6.532, 21.714], [1.753, 3.874, 19.013], [6.957, 4.673, 20.867], [3.801, 8.338, 17.187], [7.275, 5.475, 18.52], [8.049, 10.046, 13.056], [2.891, 1.452, 19.997], [6.011, 2.525, 16.584], [9.089, 8.594, 14.736], [3.923, 4.68, 17.338], [1.851, 8.557, 18.234], [8.685, 8.451, 17.046], [5.884, 0.377, 14.142], [4.722, 6.528, 15.833], [6.669, 2.885, 14.352], [9.659, 5.703, 19.485], [0.35, 0.691, 15.268], [0.928, 8.884, 14.505], [2.162, 2.16, 14.792], [0.517, 7.846, 16.6], [4.654, 3.454, 19.598], [2.294, 6.459, 14.982], [9.412, 3.939, 21.795], [0.454, 5.398, 17.1], [5.479, 8.891, 18.672], [10.285, 2.381, 19.887], [2.229, 4.42, 13.173]]}, "structure_after_r2SCAN": {"cell_angstrom": [10.5, 10.5, 32.0], "elements": "Si O O Si Si Si Si O O Si Si O Si O O O O O O Si O O Si O O O O Si O Si O Si O O O O O O Si O O O Si O Si O Si Si O Si O Si Si O O Si O O O O O O O Si O Si O O O O O O O O O O Hf O O O O O O Hf Hf O Hf Hf Hf Hf O Hf O O Hf Hf Hf O O O O O O Hf Hf O O O O O O O Hf O O Hf O O O O O Hf O Hf O O O O O O O Hf O Hf O Hf Hf O O O Hf O Hf Hf O O Pm Pm O O O Pm Pm O O O O Pm Pm O Pm Pm O O Pm Pm O O O O Pm Pm O O", "tags": "111001111100101010001101100110101000101010111000011100101001101101110101111211211211111112111211211121221121112122111221211122121221121121112211111111111111111111111111111111", "positions_angstrom": [[1.566, 5.714, 14.151], [3.972, 4.244, 11.033], [1.088, 6.997, 13.164], [3.596, 3.694, 6.706], [5.059, 10.08, 8.526], [8.924, 3.352, 12.018], [4.553, 10.302, 13.668], [10.361, 10.003, 12.486], [8.504, 1.902, 12.584], [1.529, 7.202, 11.573], [6.963, 6.134, 8.294], [6.933, 4.547, 8.584], [0.422, 9.817, 11.004], [4.485, 0.013, 5.316], [4.484, 3.338, 13.561], [4.47, 0.942, 7.83], [3.196, 0.191, 14.498], [0.477, 1.61, 7.973], [4.698, 9.013, 7.379], [1.615, 8.083, 7.165], [4.213, 0.345, 12.17], [10.111, 5.684, 9.453], [4.222, 6.594, 6.659], [8.655, 2.25, 15.742], [7.968, 3.731, 10.772], [10.227, 4.294, 7.316], [6.672, 10.283, 8.693], [4.384, 7.549, 12.393], [4.61, 8.581, 13.672], [5.058, 1.201, 6.313], [8.547, 4.317, 13.24], [3.952, 9.093, 5.915], [10.055, 10.471, 9.815], [4.401, 7.62, 5.379], [2.312, 8.982, 5.956], [0.42, 6.954, 7.093], [1.893, 10.467, 10.985], [8.428, 6.353, 7.591], [4.227, 3.181, 9.779], [5.656, 6.439, 7.402], [2.958, 7.911, 11.728], [4.059, 3.789, 8.254], [3.413, 0.402, 10.785], [3.327, 1.893, 10.167], [7.188, 3.254, 9.474], [4.502, 2.638, 5.862], [7.608, 0.792, 7.794], [0.862, 3.185, 7.79], [8.03, 2.126, 8.665], [7.096, 7.794, 11.076], [0.568, 8.193, 10.776], [0.582, 4.689, 10.288], [9.959, 5.845, 7.832], [2.048, 3.235, 6.69], [7.493, 9.345, 11.081], [10.395, 0.1, 8.227], [7.137, 7.01, 9.638], [1.39, 3.783, 9.217], [3.802, 5.15, 6.058], [4.196, 9.851, 9.839], [4.322, 6.025, 13.008], [8.996, 0.065, 7.365], [10.422, 3.731, 11.421], [3.833, 4.488, 12.64], [0.916, 9.347, 7.966], [10.14, 1.862, 16.205], [5.752, 2.654, 9.914], [5.465, 7.69, 11.281], [6.688, 1.162, 6.478], [1.634, 5.732, 10.958], [2.917, 7.122, 7.574], [7.818, 7.18, 12.379], [1.039, 1.066, 21.924], [1.746, 3.922, 21.865], [9.351, 9.91, 21.455], [7.194, 0.732, 26.492], [4.83, 3.114, 17.597], [3.174, 2.265, 16.908], [9.124, 6.508, 24.851], [6.734, 6.507, 23.66], [0.191, 5.238, 14.804], [10.388, 4.468, 24.11], [7.812, 7.815, 19.924], [10.027, 0.708, 20.018], [2.684, 7.58, 21.326], [1.442, 0.421, 19.091], [3.939, 5.571, 19.261], [7.466, 10.773, 21.767], [10.726, 2.848, 22.839], [5.722, 6.309, 25.361], [7.093, 8.921, 22.545], [5.979, 2.897, 23.645], [5.693, 1.598, 18.606], [4.035, 9.9, 25.319], [9.657, 7.879, 20.567], [10.763, 6.378, 23.595], [8.061, 8.087, 24.145], [3.807, 5.813, 21.353], [9.181, 1.896, 21.813], [5.322, 6.943, 19.347], [7.107, 5.31, 26.335], [3.893, 0.724, 22.249], [0.827, 8.009, 24.615], [5.954, 10.351, 25.301], [2.528, 10.699, 20.919], [6.762, 2.415, 21.677], [7.868, 3.175, 24.402], [3.865, 8.12, 22.864], [5.868, 10.568, 20.638], [10.156, 9.136, 19.116], [2.446, 2.972, 24.236], [1.37, 9.083, 21.752], [3.199, 1.043, 24.064], [6.52, 8.379, 25.471], [7.288, 10.298, 17.323], [8.232, 3.415, 20.596], [7.956, 3.589, 18.587], [6.84, 0.764, 23.684], [5.08, 4.595, 24.338], [0.853, 6.561, 21.516], [3.968, 7.04, 25.863], [3.245, 4.462, 23.191], [9.544, 7.817, 22.676], [1.679, 2.381, 18.428], [9.003, 9.766, 24.762], [10.347, 1.3, 24.206], [8.15, 1.192, 19.68], [9.359, 2.896, 26.441], [9.015, 6.369, 16.732], [2.295, 6.134, 23.829], [4.915, 1.786, 24.888], [0.734, 4.869, 20.345], [0.686, 3.082, 16.623], [8.636, 1.424, 25.322], [6.568, 5.361, 14.933], [10.662, 9.832, 23.443], [8.761, 4.551, 25.536], [6.687, 7.639, 17.036], [2.253, 6.824, 19.269], [4.524, 3.192, 22.256], [2.918, 8.167, 24.619], [1.913, 10.098, 24.367], [5.039, 1.998, 20.591], [7.628, 1.7, 17.645], [9.826, 1.052, 17.605], [3.43, 9.071, 20.102], [8.515, 6.281, 14.334], [6.148, 7.012, 21.566], [2.094, 4.332, 18.797], [7.276, 5.143, 20.784], [3.994, 8.632, 17.08], [7.484, 5.896, 18.46], [8.061, 10.168, 13.006], [3.17, 1.893, 19.85], [6.255, 2.722, 16.379], [9.122, 8.874, 14.725], [4.574, 5.138, 17.325], [2.073, 8.85, 18.109], [8.856, 8.706, 16.999], [5.99, 0.391, 14.05], [4.936, 6.822, 15.767], [6.819, 3.13, 14.26], [9.943, 6.08, 19.302], [0.559, 0.983, 15.169], [0.847, 9.255, 14.468], [2.482, 2.308, 14.783], [0.723, 8.131, 16.472], [4.948, 3.835, 19.536], [2.552, 6.178, 15.315], [9.744, 4.348, 21.594], [0.597, 5.766, 17.027], [5.665, 9.184, 18.502], [10.616, 2.797, 19.654], [2.268, 4.477, 13.276]]}, "notes_on_the_results": {"known_limit": "Where our DFT code holds a lanthanide's 4f shell in the core, it uses pslibrary's PAW files with an added f projector. That projector was set by agreement with VASP, so a repeat in VASP isn't wholly independent. "}, "run_times": ["melt and quench of 2 cells with the learned potential PET-MAD, 64 runs (174 atoms): 4,081 to 6,000 s each on 4 vCPUs (AMD EPYC).", "r²SCAN relaxation in our DFT code, 128 runs (174 atoms): 169 to 997 s each on 16 vCPUs (AMD EPYC, Intel Xeon).", "HSE06 single point in our DFT code, 4 runs (174 atoms): 548 to 1,548 s each on 16 vCPUs (AMD EPYC, Intel Xeon)."]}